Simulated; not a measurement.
{"formula": "La(OH)3", "space_group": "P6_3/m", "property": "lattice thermal conductivity", "of": {"temperature_K": 600}, "method": {"name": "the phonons' Boltzmann equation with three-phonon, four-phonon and isotope scattering, and wave-like tunnelling between branches, on forces from r²SCAN", "program": "The DFT code, phono3py 4.13 and FourPhonon 1.3, with our own scripts for the force constants", "known_error": "In our tests near 300 K, some in PBEsol, crystals that were too anharmonic for this method or had imaginary modes came out at 0.3 to 4 times the measured value."}, "notes": ["The crystal is taken as perfectly ordered, and any mixing of its elements on one kind of site, as in a solid solution, would usually lower the conductivity, and greatly if their masses differ widely.", "Wavevectors q are in the reciprocal axes of the conventional cell.", "The remaining notes are on the crystal's structure and ground state.", "The gap in r²SCAN is typically 20 to 30% too narrow, by our tests."], "caution": "Some of these results are doubtful; see the notes after them.", "values": {"conductivity_W_per_m_K": null}, "structure": {"cell": {"a": 6.552, "c": 3.841}, "sites": [["La", "2c", "1/3", "2/3", 0.25], ["O", "6h", 0.3913, 0.082, 0.25], ["H", "6h", 0.2762, 0.1324, 0.25]], "relaxed_in": "r²SCAN", "starting_structure": "a calculated one from the Materials Project"}, "ground_state": {"method": "r²SCAN", "program": "dft", "energy_above_hull_meV_per_atom": 0, "magnetic_order": "none"}, "notes_on_the_results": {"notes": ["The conductivity isn't settled, since at 600 K the calculated widths of its phonons are on average 99.4% of their frequencies, counting none as over 100%, and we trust this perturbation theory only up to 8%. Without four-phonon scattering, whose calculated rates are unsure once they are so high, the mean width would be 17.3%. The fitted force constants give no imaginary phonon.", "The solution itself came to 1.12 W/(m K), as a mean over directions. That and the figures below may be far off, and count as no values. In our tests, crystals that were too anharmonic mostly came out at 0.4 to 0.9 times their measured conductivities, but CuI at 4 times. The force constants were fitted to the forces in 86 randomly displaced supercells, with Born charges found by perturbation theory with r²SCAN.", "By direction, the solution came to 1.64 W/(m K) in the plane of a and b, and 0.08 along c.", "The heat capacity is 3.25 MJ/(m³ K). In displacements as large as classical thermal motion's, the cubic forces are 29% of the harmonic ones. The strongest bonds set that figure, which says little of a loosely held atom. Over all the modes, most of which carry little heat, the phonons' widths are on average 99.4% of their frequencies, and would be 17.3% without four-phonon scattering. Four-phonon collisions make 90% of the scattering of those that carry the heat.", "Half of the heat is carried by phonons below 49 cm⁻¹, and nine tenths below 155, in a spectrum that reaches 3796 and whose widest gap runs from 732 to 3788. Half is carried by free paths of over 1.0 nm, in modes that hold 0.17% of the heat capacity. Half is carried by phonons that are faster than 2.7 km/s, and half by those that live longer than 0.33 ps. These medians follow whichever modes still carry the heat, so more scattering can raise them. Those figures are of the mean over directions. In the worst one, half of the heat is carried by modes that hold 0.48% of the heat capacity, and the carriers' velocities have a median component that way of 3.0 km/s, and their lifetimes a median of 0.02 ps. In the best, those are 0.07%, 2.3 km/s and 0.41 ps.", "By frequency, in steps of 50 cm⁻¹ from zero, the shares of the heat are 52, 30, 7, 3, 2 and 2%, with 4% above 300. By branch, counted from the lowest at each wavevector, the first 6 carry 2, 33, 47, 3, 3 and 3%, and the other 36 together 8%.", "These are the 8 modes with the largest shares of the heat on this mesh of 539 wavevectors, each with its number of equivalent wavevectors, its frequency, speed and lifetime, and their joint share: branch 3 at q = (1/7, 0, 0), ×6, 37 cm⁻¹, 4.3 km/s, 0.46 ps, 22.4%; branch 2 at q = (1/7, 0, 0), ×6, 19 cm⁻¹, 2.2 km/s, 0.88 ps, 11.0%; branch 3 at q = (2/7, 0, 0), ×6, 70 cm⁻¹, 3.6 km/s, 0.34 ps, 8.4%; branch 2 at q = (1/7, 2/7, 0), ×6, 49 cm⁻¹, 2.6 km/s, 0.41 ps, 4.9%; branch 2 at q = (2/7, 1/7, 0), ×6, 52 cm⁻¹, 2.6 km/s, 0.39 ps, 4.4%; branch 2 at q = (1/7, 1/7, 0), ×6, 35 cm⁻¹, 2.6 km/s, 0.30 ps, 4.0%; branch 2 at q = (2/7, 0, 0), ×6, 35 cm⁻¹, 1.5 km/s, 0.90 ps, 3.9%; branch 3 at q = (1/7, 1/7, 0), ×6, 60 cm⁻¹, 3.3 km/s, 0.15 ps, 3.3%. The modes nearest Γ also stand for the longer waves that the mesh misses, so their shares, and those of the lowest frequencies, depend on the mesh. The four-phonon rates are sampled at random, so the lifetime and share of a mode that is scattered mostly that way can be far off.", "It would be 77% higher without four-phonon scattering, the same with one isotope of each element, and the same by relaxation times. Tunnelling between modes gives 98% of it, or 1.1 W/(m K), which is left out of the shares of the heat above. In grains of 100 nm, whose walls scatter every phonon, it is 1.12 W/(m K), or 100% as much. Of the heat in those grains, tunnelling aside, half is carried below 49 cm⁻¹ and nine tenths below 156, and the lowest three branches carry 82%. With the bulk crystal's tunnelling, the conductivity within such a grain is 1.64 W/(m K) along a, 1.64 along b and 0.08 along c. Tunnelling isn't calculated again for the mean values without four-phonon scattering, with one isotope of each element and in grains, but is held at 1.1 W/(m K).", "By the fitted force constants, the lowest optical mode at Γ is 110 cm⁻¹, moving the atoms mostly along c, with 96% of its kinetic energy on La; and the lowest mode of the waves that double the cell, at M, is 44 cm⁻¹, moving the atoms mostly perpendicular to c, with 73% of its kinetic energy on La and 25% on O.", "At 600 K its phonons are strongly damped. Heat then also shifts their frequencies, which is left out, and can change the value by a third or more. The widths and the four-phonon share may be too high, and the conductivity too low, since the crystal has stiff bonds, with phonons up to 3796 cm⁻¹, and where such bonds swing, as in a molecular ion, this method can overstate four-phonon scattering. Hydrogen's zero-point motion is large, and its effect on the force constants is left out. In our test, r²SCAN gave LiH 1.5 times its measured conductivity, and NaH 3 times a pressed pellet's.", "A separate calculation of its harmonic spectrum, by frozen waves, found no imaginary mode at its own wavevectors."]}, "run_times": {"this_property": ["Drawing of randomly displaced supercells: 2 s on 4 vCPUs (AMD EPYC).", "r²SCAN single point, 68 runs: from 10 s (42 atoms, 2×2×2 k-mesh) to 26 s (56 atoms, 8 k-points) on 4 vCPUs (AMD EPYC), summing to 18 min.", "r²SCAN single point, 22 runs: from 8 s (42 atoms, 18 k-points) to 15 s (70 atoms, 8 k-points) on 16 vCPUs (AMD EPYC), summing to 4.0 min.", "r²SCAN DFPT permittivity and Born charges with their ground state (14 atoms, 96 k-points, further k-points of its own for the field's response): 9 s on 16 vCPUs (AMD EPYC).", "phono3py and FourPhonon, phonon Boltzmann transport with three-phonon scattering and randomly sampled four-phonon processes, after a fit of force constants to given forces (14 atoms, 539 three-phonon q-points): 2.5 min on 16 vCPUs (Intel Xeon).", "Together these used 3.0 vCPU-hours."]}}